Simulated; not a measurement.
{"formula": "CaBiO2Cl", "space_group": "P2_1/m", "property": "barrier to an ion's migration", "of": {"ion": "Cl", "charge": -1, "mechanism": "vacancy", "path": "the easiest"}, "method": {"name": "HSE06 in a supercell, on paths from nudged elastic bands in the learned potential PET-MAD", "program": "The DFT code, with UPET 0.3.1 and ASE 3.30 for the paths", "known_error": "In our tests on 21 barriers of charged defects in insulators, nearly all of them vacancies, HSE06 missed the measured one by 0.16 eV on average and was too low in 17, where r²SCAN missed by 0.13 eV."}, "notes": ["The barrier is the least energy, above the lowest form of one isolated vacancy, at which the hops that were found join into an endless path. The energy to make the vacancy, its binding to other defects, and zero-point motion are left out.", "The potential's own figures and the size corrections come from structures that the learned potential PET-MAD relaxed and DFT didn't. The potential was trained on r²SCAN, and has no notion of charge.", "Each energy has its own size correction, for the strain between the defect and its periodic copies, which the potential finds in a cell of 240 atoms.", "HSE06 samples the supercell's whole zone with one special k-point.", "The search follows a limited number of forms and hops, and can miss a lower path.", "Fixed settings of the search for hops, unless a run says otherwise: BFGS relaxes the defect's forms to 0.015 eV/Å or for 150 steps, whichever comes first. Each hop is first relaxed halfway along, in up to 5 of the roomiest ways past the atoms in between. Only hops that may bear on a barrier, and a few more, get a band, by one of those ways. Another way gets one only if its middle lies below that band's top, so a lower way can be missed. A band starts with 5 to 9 images between its ends, and has springs of 1 eV/Å² and the improved tangent. FIRE moves it to 0.3 eV/Å or for 25 steps, and then, with its top image climbing and looser limits for the others, to 0.04 eV/Å or for 80 steps. A band that passes a resting place is split there. A top image that hasn't settled is then moved on its own, by BFGS. A hop is given up if its ends relax to other places, if over 0.12 eV/Å is left on its top image, or if an atom jumps over 2.2 Å between images. In a larger cell BFGS relaxes each form and saddle to 0.01 eV/Å or for 110 steps, with a saddle kept from moving along its unstable mode, or along its band if none is found. It counts as lost there if its fastest atom's distance to one of its 4 nearest neighbours changes by over 0.3 Å. Any band still running 120 minutes into the search is stopped, and so is any relaxation at 180 minutes.", "Fixed settings of the denser bands in PET-MAD: up to 12 hops that still have no saddle, and may decide the easiest path or the barrier that was asked for, get such bands from two starts, and keep the lower. Those have 7 to 35 images between their ends, whatever number the run has set, and springs of 5 eV/Å². FIRE moves them whole for up to 250 steps, and only then do their top images climb, by BFGS. They are given up 220 minutes into the search, and in this potential the search's other two limits on time are 180 minutes longer than usual.", "Fixed settings of DFT's correction of a hop: it takes up to 10 quasi-Newton steps, which start from the potential's force constants and move no atom over 0.2 Å. They end once the next is predicted to change the energy by under 0.02 eV, or 0.06 after the last that is allowed, and that change is added. A saddle whose first forces reach 0.15 eV/Å (rms) is also tested by a step off it, if any step is left. HSE06 takes its own such steps after the semilocal functional's, from that one's geometry and force constants wherever it has settled the cell.", "The values leave out spin–orbit coupling.", "The remaining notes are on the crystal's structure and ground state.", "With spin–orbit coupling a gap in r²SCAN is usually too narrow, so it needn't be nearer the real one than the gap without."], "caution": "Some of these results are doubtful; see the notes after them.", "values": {"barrier_eV": 0.23, "path_crosses_the_crystal": "along b", "hops_calculated_in_DFT": [{"between": "two Cl sites", "length_Å": 4.11, "direction": "along b", "saddle_above_the_lowest_form_eV": 0.23}], "neighbours_of_the_moving_ion": {"at_the_limiting_saddle": "2 Ca at 2.89 Å and 2 Bi at 3.13 to 3.43 Å", "nearest_other_atom_there": "O at 3.29 Å", "nearest_Ca_there_had_they_not_moved": "2.87 to 2.90 Å", "nearest_Ca_when_it_is_on_its_lattice_site": "3 at 2.80 to 3.07 Å"}, "size_correction_in_the_barrier_eV": -0.03, "by_the_learned_potential_alone": {"barrier_eV": 0.26, "energies_along_the_limiting_hop_without_size_correction_eV": [0.0, 0.12, 0.25, 0.29, 0.28, 0.28, 0.25, 0.12, 0.0], "limiting_hop_bows_by_Å": 0.8}}, "structure": {"cell": {"a": 6.432, "b": 4.106, "c": 7.758, "beta": 104.89}, "sites": [["Ca", "2e", 0.1727, 0.25, 0.4219], ["Bi", "2e", 0.1769, 0.25, 0.9076], ["O", "2e", 0.9725, 0.25, 0.098], ["O", "2e", 0.9906, 0.25, 0.6454], ["Cl", "2e", 0.5593, 0.25, 0.3187]], "relaxed_in": "r²SCAN", "starting_structure": "a calculated one from the Materials Project"}, "ground_state": {"method": "r²SCAN", "program": "dft", "energy_above_hull_meV_per_atom": 0, "magnetic_order": "none"}, "notes_on_the_results": {"notes": ["The supercell has 60 atoms and repeats every 8.7 Å, with the crystal's lattice held. The vacancy is made by removing Cl⁻, against a uniform background charge, so no polaron goes with it. The lattice is r²SCAN's, and HSE06's own could give another barrier. The potential has no notion of charge, so its own energies may be those of another charge.", "For comparison, r²SCAN by the DFT code puts the limiting saddle 0.24 eV above the same form of the vacancy, with the same correction for the cell's size, where HSE06 has 0.23. r²SCAN's forces were already small for the vacancy and the saddle, which it left as the potential had relaxed them.", "On the vacancy as the potential had relaxed it, HSE06 found forces of 0.23 eV/Å (rms), and took 1 step, which moved atoms by up to 0.03 Å. On the saddle as the potential had relaxed it, HSE06 found forces of 0.23 eV/Å (rms), and took 1 step, which moved atoms by up to 0.09 Å.", "Of 4 candidate hops, the potential has a finished band for each. With no correction for the cell's size, it has the limiting hop's top at 0.29 eV. The lowest hops that this calculation left to the potential are one of 3.72 Å, with its top at 0.46 eV; one of 5.23 Å, at 2.17 eV; one of 6.01 Å, at 5.05 eV.", "HSE06's barrier was sought only for the easiest path. In the semilocal functional, the easiest path takes 0.24 eV, and joining hops into one network in all three directions takes 4.76 eV, by a calculation that rests partly on structures which only the potential relaxed. The search tries no hop longer than 6.2 Å, and the 4.76 eV hop is nearly that long, so it may have missed a lower path.", "In the supercell the potential has 0.29 eV for the saddle that limits its own easiest path, and on the same structures, with no atom moved, a second potential, PET-OMat, has 0.20 eV.", "The remaining notes are on the crystal's structure and ground state.", "Without spin–orbit coupling, a wide gap in r²SCAN of an oxide of Bi is typically within about 10% of the measured edge of absorption."]}, "run_times": {"this_property": ["HSE06 single point, 6 runs: from 10 s (10 atoms, 18 k-points) to 83 s (59 atoms, 1 k-point, charged cell) on 16 vCPUs, summing to 5.3 min.", "r²SCAN single point, 3 runs: from 14 s (10 atoms, 18 k-points) to 43 s (59 atoms, 1 k-point, charged cell) on 4 vCPUs (Intel Xeon), summing to 1.7 min.", "The learned potential PET-MAD, relaxations and nudged elastic bands for a vacancy's hops, then single points of the smaller cell in PET-OMat (59 atoms, at least 4 paths, minima and saddles relaxed again with 239 atoms): 2.0 min on 16 vCPUs (Intel Xeon).", "The learned potential PET-MAD, finite-difference Hessian to precondition DFT's steps, 2 runs (59 atoms): 34 to 35 s each on 4 vCPUs (AMD EPYC).", "Together these used 2.1 vCPU-hours."]}}